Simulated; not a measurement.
{"formula": "Sr2BN2Cl", "space_group": "Pnma", "property": "lattice thermal conductivity", "of": {"temperature_K": 600}, "method": {"name": "the phonons' Boltzmann equation with three-phonon, four-phonon and isotope scattering, and wave-like tunnelling between branches, on forces from r²SCAN", "program": "The DFT code, phono3py 4.13 and FourPhonon 1.3, with our own scripts for the force constants", "known_error": "In our test of r²SCAN near 300 K on 7 crystals with such strongly damped phonons, it was typically a factor of 1.4 from the measured value, and mostly too low."}, "notes": ["The conductivity is a mean over directions, for the perfect lattice as it is at 0 K, whether or not that survives to this temperature.", "The force constants were fitted to the forces in 58 randomly displaced supercells, with Born charges found by perturbation theory with r²SCAN.", "The strongest bonds set the cubic forces' share, which says little of a loosely held atom.", "The carriers' medians are weighted by the heat that each mode carries, and that of the free path needn't be the product of the other two. These medians follow whichever modes still carry the heat, so more scattering can raise them.", "Branches are counted from the lowest at each wavevector.", "The phonons' mesh has 275 wavevectors, and a listed mode's share of the heat is that of all its equivalent wavevectors together. The modes nearest Γ also stand for the longer waves that the mesh misses, so their shares, and those of the lowest frequencies, depend on the mesh. The four-phonon rates are sampled at random, so the lifetime and share of a mode that is scattered mostly that way can be far off.", "Tunnelling between branches is in the conductivity, and is left out of the shares of the heat and of the medians.", "An element's sites are numbered in the order in which the structure lists them.", "Wavevectors q are in the reciprocal axes of the conventional cell.", "The remaining notes are on the crystal's structure and ground state.", "The gap in r²SCAN is typically 20 to 30% too narrow, by our tests."], "caution": "Some of these results are doubtful; see the notes after them.", "values": {"conductivity_W_per_m_K": 1.2, "conductivity_by_axis_W_per_m_K": {"a": 0.99, "b": 1.6, "c": 0.88}, "isotopically_pure_conductivity_W_per_m_K": 1.2, "conductivity_in_100_nm_grains_W_per_m_K": 1.1, "conductivity_by_axis_within_one_100_nm_grain_W_per_m_K": {"a": 0.89, "b": 1.5, "c": 0.81}, "frequency_below_which_heat_is_carried_in_100_nm_grains_cm-1": {"50%": 57, "90%": 141}, "percent_of_heat_by_the_lowest_three_branches_in_100_nm_grains": 43, "lattice_thermal_diffusivity_mm2_per_s": 0.62, "isochoric_heat_capacity_MJ_per_m3_K": 1.88, "heat_carriers": {"median_free_path_nm": 5.3, "median_speed_km_per_s": 2.0, "median_lifetime_ps": 3.0, "percent_of_heat_capacity_that_carries_half_the_heat": 1.7}, "frequency_below_which_heat_is_carried_cm-1": {"50%": 52, "90%": 135}, "percent_of_heat_by_frequency_cm-1": {"0 to 20": 8, "20 to 40": 27, "40 to 60": 23, "60 to 80": 12, "80 to 100": 7, "100 to 120": 8, "120 to 140": 7, "140 to 160": 2, "160 to 180": 2, "180 to 200": 1, "over 200": 4}, "percent_of_heat_by_branch": {"1": 15, "2": 17, "3": 15, "4": 11, "5": 4, "6": 3, "7 to 72": 34}, "modes_that_carry_the_most_heat": [{"branch": 4, "at": "q = (1/5, 1/11, 0)", "equivalent_wavevectors": 4, "frequency_cm-1": 44, "speed_km_per_s": 4.6, "lifetime_ps": 6.6, "percent_of_heat": 3.4}, {"branch": 3, "at": "q = (0, 1/11, 0)", "equivalent_wavevectors": 2, "frequency_cm-1": 35, "speed_km_per_s": 4.7, "lifetime_ps": 9.4, "percent_of_heat": 3.2}, {"branch": 3, "at": "q = (1/5, 0, 0)", "equivalent_wavevectors": 2, "frequency_cm-1": 26, "speed_km_per_s": 4.5, "lifetime_ps": 13, "percent_of_heat": 2.7}, {"branch": 3, "at": "q = (0, 0, 1/5)", "equivalent_wavevectors": 2, "frequency_cm-1": 35, "speed_km_per_s": 4.2, "lifetime_ps": 9.4, "percent_of_heat": 2.6}, {"branch": 2, "at": "q = (0, 1/11, 1/5)", "equivalent_wavevectors": 4, "frequency_cm-1": 26, "speed_km_per_s": 2.4, "lifetime_ps": 18, "percent_of_heat": 2.5}, {"branch": 1, "at": "q = (0, 1/11, 0)", "equivalent_wavevectors": 2, "frequency_cm-1": 19, "speed_km_per_s": 2.6, "lifetime_ps": 22, "percent_of_heat": 2.4}, {"branch": 2, "at": "q = (1/5, 1/11, 0)", "equivalent_wavevectors": 4, "frequency_cm-1": 23, "speed_km_per_s": 2.5, "lifetime_ps": 14, "percent_of_heat": 2.2}, {"branch": 2, "at": "q = (1/5, 1/11, 1/5)", "equivalent_wavevectors": 8, "frequency_cm-1": 28, "speed_km_per_s": 2.2, "lifetime_ps": 9.7, "percent_of_heat": 2.1}], "heat_capacity_weighted_anharmonic_linewidth_percent_of_frequency": 6.1, "that_linewidth_without_four_phonon_scattering_percent": 3.2, "cubic_forces_at_classical_thermal_displacements_percent_of_harmonic": 24, "four_phonon_percent_of_heat_carrying_phonons_scattering": 25, "tunnelling_percent_of_conductivity": 26}, "structure": {"cell": {"a": 12.43, "b": 4.177, "c": 9.222}, "sites": [["Sr", "4c", 0.0876, 0.25, 0.1171], ["Sr", "4c", 0.1703, 0.25, 0.5596], ["B", "4c", 0.3338, 0.25, 0.3285], ["N", "4c", 0.2856, 0.25, 0.199], ["N", "4c", 0.3773, 0.25, 0.4624], ["Cl", "4c", 0.4376, 0.25, 0.8549]], "relaxed_in": "r²SCAN", "starting_structure": "a measured one from the Crystallography Open Database"}, "ground_state": {"method": "r²SCAN", "program": "dft", "energy_above_hull_meV_per_atom": 0, "magnetic_order": "none"}, "notes_on_the_results": {"notes": ["The conductivity would be 38% higher without four-phonon scattering, and 1% lower in the relaxation-time approximation.", "Our own correction for the longest sound waves, which phono3py's mesh samples poorly, gives 9% of the conductivity.", "The grains' walls are taken to scatter every phonon. The conductivity in grains includes 0.31 W/(m K) of tunnelling, which was calculated again with the walls' scattering added to the modes' widths. The values by axis within one grain include tunnelling.", "Tunnelling isn't calculated again for the mean values without four-phonon scattering and with one isotope of each element, but is held at 0.31 W/(m K).", "By the fitted force constants, the lowest optical mode at Γ is 35 cm⁻¹, moving the atoms mostly along c, with 70% of its kinetic energy on Sr (46% on Sr2 and 24% on Sr1), 15% on Cl and 12% on N; and the lowest mode of the waves that double the cell, at q = (1/2, 0, 0), is 22 cm⁻¹, moving the atoms mostly along c, with 72% of its kinetic energy on Sr (41% on Sr2 and 31% on Sr1), 14% on Cl and 11% on N. Under 40 cm⁻¹ the fit can be off by tens of cm⁻¹, and can hide a weak instability. A mode can be low because its atoms are heavy, so these shares needn't show which atom is held most loosely.", "At 600 K its phonons are strongly damped. Heat then also shifts their frequencies, which is left out, and can change the value by a third or more.", "A separate calculation of its harmonic spectrum, by frozen waves, found no imaginary mode at its own wavevectors."]}, "run_times": {"this_property": ["Drawing of randomly displaced supercells: 3 s on 4 vCPUs (AMD EPYC).", "r²SCAN single point, 50 runs: from 9 s (96 atoms, 2 k-points) to 26 s (120 atoms, 4 k-points) on 16 vCPUs (AMD EPYC), summing to 12 min.", "r²SCAN single point, 12 runs (72 atoms, 2 k-points): 20 to 24 s each on 4 vCPUs (AMD EPYC), summing to 4.4 min.", "r²SCAN DFPT permittivity and Born charges with their ground state (24 atoms, 20 k-points, further k-points of its own for the field's response): 12 s on 16 vCPUs (AMD EPYC).", "phono3py and FourPhonon, phonon Boltzmann transport with three-phonon scattering and randomly sampled four-phonon processes, after a fit of force constants to given forces (24 atoms, 275 three-phonon q-points): 4.0 min on 16 vCPUs (AMD EPYC).", "Together these used 4.6 vCPU-hours."]}}